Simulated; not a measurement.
{"formula": "Ti3Sn", "space_group": "Pmmn", "property": "Bader charges", "method": {"name": "r²SCAN, with Bader's analysis of the density", "program": "our DFT code", "known_error": "In our tests on over 100 crystals, our DFT code's and VASP's mean charges of an element differed by 0.01 e in the median, and by about 0.3 e at most, in perchlorates, where our DFT code's match a calculation with all the electrons."}, "notes": ["A Bader charge is not an oxidation state: in a salt it's usually smaller, and in an alloy it also counts how the atoms share the space.", "Our own script averages the atoms' charges, and gives any maximum of the density on a bond between two like atoms of a non-metal or metalloid to those atoms.", "Electrons between the atoms, as in an electride, count as an atom's unless the density has a maximum there.", "The values leave out spin–orbit coupling.", "The remaining notes are on the crystal's structure and ground state.", "r²SCAN can give a metal moments that are too large, or that the real one lacks, and can choose the wrong order."], "caution": "The crystal's structure or ground state is in some doubt; see the notes after the results.", "structure": {"origin_choice": 2, "cell": {"a": 4.759, "b": 5.755, "c": 5.279}, "sites": [["Ti", "2a", 0.25, 0.25, 0.1505], ["Ti", "4e", 0.25, 0.0019, 0.6452], ["Sn", "2b", 0.25, 0.75, 0.1592]], "relaxed_in": "r²SCAN", "starting_structure": "a calculated one from the Open Quantum Materials Database"}, "values": {"mean_charges_e": {"Ti": 0.56, "Sn": -1.68}, "mean_basin_volumes_Å3": {"Ti": 14.7, "Sn": 28.1}}, "ground_state": {"method": "r²SCAN", "program": "our DFT code", "energy_above_hull_meV_per_atom": 24, "magnetic_order": "antiferromagnetic"}, "notes_on_the_results": {"notes": ["The remaining notes are on the crystal's structure and ground state.", "The crystal lies 24 meV per atom above another structure of this formula, one built by analogy in space group Pm-3n.", "Another structure of this formula, one from the Materials Project in space group Cmcm, lies 11 meV per atom below the crystal."]}, "run_times": {"this_property": ["Our DFT code, r²SCAN single point with Bader charges (8 atoms, 630 k-points, spin-polarised): 3.0 min on 16 vCPUs (Intel Xeon)."]}}